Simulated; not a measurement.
{"formula": "C12H13F3N2O4", "space_group": "P2_1", "property": "Bader charges", "method": {"name": "r²SCAN+rVV10, with Bader's analysis of the density", "program": "our DFT code", "known_error": "In our tests on over 100 crystals, our DFT code's and VASP's mean charges of an element differed by 0.01 e in the median, and by about 0.3 e at most, in perchlorates, where our DFT code's match a calculation with all the electrons."}, "notes": ["Sites are numbered by element in the order of the structure's list, and are given only where an element's atoms differ by 0.05 e or more.", "A Bader charge is not an oxidation state: in a salt it's usually smaller, and in an alloy it also counts how the atoms share the space.", "Our own script averages the atoms' charges, and gives any maximum of the density on a bond between two like atoms of a non-metal or metalloid to those atoms.", "The remaining notes are on the crystal's structure and ground state.", "In a crystal of molecules, the gap in r²SCAN+rVV10 was typically 35 to 45% narrower than by G₀W₀ in our tests."], "values": {"mean_charges_e": {"C": 0.49, "H": 0.2, "O": -1.22, "N": -0.78, "F": -0.68}, "charges_of_unlike_sites_e": {"C1": 1.84, "C2": -0.05, "C3": -0.04, "C4": 1.86, "C5": -0.04, "C6": -0.03, "C7": 0.0, "C8": -0.04, "C9": -0.05, "C10": 0.34, "C11": 0.41, "C12": 1.66, "H1": 0.07, "H2": 0.07, "H3": 0.05, "H4": 0.06, "H5": 0.1, "H6": 0.06, "H7": 0.06, "H8": 0.53, "H9": 0.52, "H10": 0.05, "H11": 0.51, "H12": 0.46, "H13": 0.08, "O1": -1.24, "O2": -1.27, "O3": -1.12, "O4": -1.23, "N1": -0.86, "N2": -0.71}, "mean_basin_volumes_Å3": {"C": 8.6, "H": 5.2, "O": 16.0, "N": 12.8, "F": 15.1}}, "structure": {"cell": {"a": 7.796, "b": 5.872, "c": 13.6, "beta": 93.12}, "sites": [["C", "2a", 0.0114, -0.0069, 0.3718], ["C", "2a", 0.143, 0.5933, 0.038], ["C", "2a", 0.1648, 0.7231, 0.1234], ["C", "2a", 0.1758, 0.1335, 0.3991], ["C", "2a", 0.2126, 0.6659, 0.9513], ["C", "2a", 0.2525, 0.9293, 0.1211], ["C", "2a", 0.2906, 0.1145, 0.7931], ["C", "2a", 0.3068, 0.8675, 0.9498], ["C", "2a", 0.3241, 1, 0.0349], ["C", "2a", 0.3499, 0.0604, 0.6911], ["C", "2a", 0.3926, 0.9465, 0.8598], ["C", "2a", 0.4005, 0.8109, 0.7012], ["H", "2a", 0.0732, 0.4336, 0.0388], ["H", "2a", 0.1176, 0.6618, 0.1919], ["H", "2a", 0.1534, 0.0807, 0.7954], ["H", "2a", 0.1948, 0.5642, 0.8853], ["H", "2a", 0.2495, 0.078, 0.6323], ["H", "2a", 0.2691, 1.0331, 0.1869], ["H", "2a", 0.3161, 0.2903, 0.8151], ["H", "2a", 0.3449, 0.4922, 0.4071], ["H", "2a", 0.3508, 0.7684, 0.4415], ["H", "2a", 0.3963, 0.1575, 0.0335], ["H", "2a", 0.4772, 0.1052, 0.5256], ["H", "2a", 0.5294, 0.8616, 0.3329], ["H", "2a", 0.5197, 1.0163, 0.8805], ["O", "2a", 0.1909, 0.3183, 0.357], ["O", "2a", 0.2727, 0.0395, 0.4639], ["O", "2a", 0.4214, 0.7516, 0.7958], ["O", "2a", 0.422, 0.6773, 0.6353], ["N", "2a", 0.4264, 0.6331, 0.42], ["N", "2a", 0.5052, 0.1936, 0.6735], ["F", "2a", 0.0744, 0.5677, 0.7104], ["F", "2a", 0.0491, 0.7721, 0.3572], ["F", "2a", 0.097, 0.5011, 0.5546]], "relaxed_in": "r²SCAN+rVV10", "starting_structure": "a measured one from the Crystallography Open Database"}, "ground_state": {"method": "r²SCAN+rVV10", "program": "our DFT code", "energy_above_hull_meV_per_atom": 276, "magnetic_order": "none"}, "notes_on_the_results": {"notes": ["The remaining notes are on the crystal's structure and ground state.", "Its volume ends 9% smaller than in the measured structure from which it began. The calculation leaves out thermal and zero-point expansion."]}, "run_times": {"this_property": ["Our DFT code, r²SCAN+rVV10 single point with Bader charges (68 atoms, 80 k-points): 85 s on 16 vCPUs (Intel Xeon)."]}}